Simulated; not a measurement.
{"formula": "VMoO5", "space_group": "P4/n", "property": "relaxed structure and ground state", "method": {"name": "optB86b-vdW", "program": "VASP 6.6.1", "in_general": "The crystal is relaxed with density functional theory in VASP, a plane-wave PAW code, using optB86b-vdW, a nonlocal van der Waals functional, with spin. DFT starts from a learned potential's guess (PET-MAD or PET-OMat) where that lies near the starting structure, and from the starting structure too where the guess goes far. A few collinear magnetic orders are tried wherever a moment survives, and the relaxation keeps the starting symmetry unless such an order lowers it. All this is at 0 K, for perfectly ordered crystals, without zero-point energy, spin–orbit coupling or a Hubbard U. VASP gives the energies, forces and stresses, and our own optimiser moves the atoms and the cell, with the stress corrected for the finite cutoff.", "caveats": ["This functional's exchange is a GGA's, which makes a magnetic insulator's gap far too narrow, or closes it. In our test rev-vdW-DF2 gave NiCl₂ 1.0 eV, where HSE06 gave 4.2."]}, "notes": ["This functional's exchange is a GGA's, which makes a magnetic insulator's gap far too narrow, or closes it. In our test rev-vdW-DF2 gave NiCl₂ 1.0 eV, where HSE06 gave 4.2."], "caution": "Some of these results are doubtful; see the notes after them.", "values": {"volume_Å3_per_atom": 13.35, "density_g_per_cm3": 4.03, "formation_energy_eV_per_atom": -2.251, "band_gap_eV": 0.57, "least_direct_gap_eV": 0.57, "magnetic_order": "antiferromagnetic", "net_spin_moment_μB_per_formula_unit": 0.0, "largest_atomic_spin_moment_μB": 0.49}, "structure": {"origin_choice": 2, "cell": {"a": 6.587, "c": 4.307}, "sites": [["V", "2c", 0.25, 0.25, 0.3422], ["Mo", "2a", 0.25, 0.75, 0], ["O", "2c", 0.25, 0.25, 0.7155], ["O", "8g", 0.0336, 0.7118, 0.7599]], "relaxed_in": "optB86b-vdW", "starting_structure": "a measured one from the Crystallography Open Database", "before_relaxation": {"space_group": "P4/n", "origin_choice": 2, "cell": {"a": 6.608, "c": 4.265}, "sites": [["V", "2c", 0.25, 0.25, 0.3395], ["Mo", "2a", 0.25, 0.75, 0], ["O", "2c", 0.25, 0.25, 0.7327], ["O", "8g", 0.0377, 0.7034, 0.7597]]}}, "measured": ["Measured at an unlisted temperature: a = 6.608 Å and c = 4.265 Å (Acta Chemica Scandinavica 20, 722, 1966; COD 1535988). The relaxed volume is 0.3% larger. In the measured cell, the relaxed fractional coordinates put every atom within 0.08 Å of its measured place."], "notes_on_the_results": {"notes": ["Relaxed VMoO₅: space group P4/n, 14 atoms in the primitive cell, 13.35 Å³ per atom, 4.03 g/cm³", "Neighbours: V has 5 O (1 at 1.61 and 4 at 1.94 Å) [VO₅ square pyramid]. Mo has 4 O at 1.78 Å [MoO₄ tetrahedron]. O1 has 1 V at 1.61 Å. O2 has 1 Mo at 1.78 Å and 1 V at 1.94 Å (Mo–O–V 153°). The shortest V–Mo distance is 3.61 Å.", "The strongest bonds, judged by their lengths, form layers, and the shortest contact between those is V–O at 2.70 Å. The longer bonds between the layers would make it count as three-dimensional if all were about 0.1 Å shorter, so calling it layered says little about how firmly the layers hold.", "DFT ends in this structure both from the starting structure and from a learned potential's guess.", "Formation energy: −2.251 eV per atom, from bcc V (space group Im-3m), bcc Mo (space group Im-3m) and O₂ molecules.", "Magnetism: antiferromagnetic, with no net moment. Spins are parallel out to 4.31 Å, and opposed in all of the V–V pairs at 4.85 Å and in all at 5.51 Å. The spins form alternating (100) layers, 3.3 Å apart. The moments within atomic spheres, whose radii are about 0.4 of each atom's shortest bond and so grow with it, are V ±0.49, O1 ±0.06 μB.", "This is the lowest state found from 11 collinear starts. On the structure relaxed from parallel spins, rougher runs with fewer k-points give the states these energies in meV per V, by the share of V–V pairs that are opposed: all at 4.27 Å and none at 4.83 Å, −48; this order (none at 4.27 Å and all at 4.83 Å), −48; none at 4.27 Å and half at 4.83 Å, −19.2; all at 4.27 Å and half at 4.83 Å, −17.2; parallel, 0. With each relaxed and with the full k-points, this state lies 57 meV per V below parallel spins. The order that is lowest in the list has no final run to set against this one, so the pattern of the opposed spins is in doubt. The list leaves out further states, from −0.2 up. In the list, the state at 0 is a metal.", "Band gap (optB86b-vdW): 0.57 eV, direct, at M. The valence bands are as high at a point near k = (0.5, 0.5, 0.22), to within 0.01 eV. Here k is in the reciprocal axes of the conventional cell."], "on_the_method": {"caveats": ["The order that is lowest in the list has no final run to set against this one, so the pattern of the opposed spins is in doubt."]}}, "run_times": {"this_calculation": ["VASP, optB86b-vdW single point, 8 runs (14 atoms, light settings): from 40 s (72 k-points) to 1.9 min (64 k-points, spin-polarised) on 16 vCPUs, summing to 11 min.", "VASP, optB86b-vdW single point, 6 runs (28 atoms, spin-polarised, light settings): from 2.7 min to 6.0 min (both of those: 36 k-points) on 32 vCPUs, summing to 25 min.", "The learned potential PET-OMat, finite-difference Hessian to precondition DFT's relaxation, 7 runs (14 atoms): 9 to 13 s each on 4 vCPUs (AMD EPYC), summing to 76 s.", "VASP, optB86b-vdW relaxation, 7 runs (14 atoms): from 4.5 min (128 k-points, 3 steps) to 20 min (128 k-points, spin-polarised, 9 steps) on 16 vCPUs, summing to 71 min.", "VASP, optB86b-vdW single point with band energies (14 atoms, 128 k-points, bands at 114 k-points, spin-polarised): 10 min on 16 vCPUs (Intel Xeon).", "Together these used 38 vCPU-hours."]}}